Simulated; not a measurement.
{"conductor": "RhAl (CsCl type)", "boundary": "Σ27 (115)[1-10] symmetric tilt boundary", "disorientation_deg": 31.6, "series": ["The resistance of grain boundaries in RhAl (CsCl type): symmetric tilt about [1-10]", "The resistance of the Σ27 (115)[1-10] symmetric tilt boundary in cubic conductors"], "method": "Landauer transmission at zero bias between two semi-infinite perfect crystals, from plane-wave PAW DFT in our DFT code, in r²SCAN, PBEsol and LAK (the meta-GGA of Lebeda, Aschebrock and Kümmel), all on one structure. The junction's potential comes from a slab of 166 atoms, with about 15 Å or more of each crystal, k-points that span 38 Å or more, a Gaussian smearing of 0.1 eV and no search for lower electronic states. The program then solved that slab again with Fermi–Dirac occupations at 300 K, on k-points that it chose for an error of 1% in the resistance (253 inequivalent ones in r²SCAN, where the table of runs counts the first run's). Each crystal's potential comes from a bulk run of its own. The plane waves fade out smoothly around 450 eV in r²SCAN, 360 eV in PBEsol and 570 eV in LAK. The conductance per area, G, is averaged over the electrons' energies at 300 K, with the atoms at rest, and is summed over 567 inequivalent k-points in r²SCAN, which the program refined. With G₁ and G₂ the perfect crystals' ballistic conductances, the specific resistance is 1/G − (1/G₁ + 1/G₂)/2, a formula that takes the arriving electrons' directions to be randomised. 1 fΩ m² is 10⁻¹⁵ Ω m².", "structure_found_by": "The clean boundary is flat, ordered and at 0 K. 947 trials on interatomic potentials, ranked by the learned potential PET-MAD, proposed its forms, at the crystal's own composition. r²SCAN relaxed the best in a periodic bicrystal, whose boundaries are about 12 Å apart, and this is the lowest that ended soundly, or the simplest that ties with it. It was then set between two perfect crystals at r²SCAN's lattice, which were held at the offset of that bicrystal's grains, and r²SCAN relaxed the 18 Å between them again, in a slab with about 7 Å or more of each.", "tests": "On 15 ordered grain boundaries in 11 conductors, 25 Å of each crystal in the slab changed the resistance by at most 0.5%. Relaxing a region about 10 Å thicker around each of those boundaries changed its resistance by at most 2%. As a second code, SIESTA with TBtrans repeated 200 of our smaller ordered boundaries in PBEsol, on the same structures and by the same formula. Of those, 95 had a guest, and 183 were drawn at random. It gave no result on 2 more. Our DFT code's whole resistance differed from SIESTA's by a median 1.3%, and by at most 20%.", "lab_check": "We found no usable measurement of the resistance of a boundary or fault in such a compound. On elemental metals' clean boundaries this method missed its lab check, as in earlier studies, since real polycrystals resisted up to several times as much.", "doubts": ["Some of these results are doubtful; see the notes after them."], "results": {"r²SCAN": {"specific_resistance_fOhm_m2": 4.57, "conductance_per_fOhm_m2": 0.1479, "perfect_crystal's_ballistic_conductance_per_fOhm_m2": 0.457, "percent_of_channels_reflected": 67.6, "program's_estimate_of_the_k_sum's_error_in_the_conductance_percent": 0.8}, "PBEsol": {"specific_resistance_fOhm_m2": 4.26, "conductance_per_fOhm_m2": 0.1564, "perfect_crystal's_ballistic_conductance_per_fOhm_m2": 0.467, "percent_of_channels_reflected": 66.5, "program's_estimate_of_the_k_sum's_error_in_the_conductance_percent": 0.7}, "LAK": {"specific_resistance_fOhm_m2": 5.09, "conductance_per_fOhm_m2": 0.136, "perfect_crystal's_ballistic_conductance_per_fOhm_m2": 0.442, "percent_of_channels_reflected": 69.2, "program's_estimate_of_the_k_sum's_error_in_the_conductance_percent": 0.7}}, "range_across_methods_as_percent_of_their_mean": 18.0, "resistivity_that_one_such_boundary_across_a_line_every_10_nm_would_add_uOhm_cm": {"r²SCAN": 45.7, "PBEsol": 42.6, "LAK": 50.9}, "copper_calculated_likewise": {"boundary": "Σ5 (210)[001] symmetric tilt boundary", "specific_resistance_fOhm_m2": {"r²SCAN": 0.142, "PBEsol": 0.14, "LAK": 0.146}, "this_boundary's_over_that": {"r²SCAN": 32, "PBEsol": 30, "LAK": 35}}, "the_boundary": {"about": "In r²SCAN, for the clean boundary in the periodic bicrystal. A bond joins unlike atoms within 3.22 Å. An atom is disturbed if its neighbours lie, as a root mean square, over a tenth of the shortest bond from their places in either grain.", "lattice_constants_A": [2.979, 2.979, 2.979], "energy_J_m2": 1.469, "excess_volume_A3_per_A2": 0.41, "repeat's_area_A2": 46.1, "the_boundary's_plane_is": "no mirror or glide plane", "disturbed_atoms_per_nm2": 36.9, "net_bonds_missing_per_nm2": 8.7, "shortest_distances_A": {"bicrystal": {"Al–Al": 2.6, "Al–Rh": 2.4, "Rh–Rh": 2.69}, "bulk": {"Al–Al": 2.98, "Al–Rh": 2.58, "Rh–Rh": 2.98}}}, "its_electrons": {"method": "r²SCAN", "percent_reflected_at_0.15_eV_below_the_Fermi_level_at_it_and_0.15_eV_above": [67, 67, 68], "least_and_most_Bader_charge_e": {"between_the_crystals": {"Rh": [-2.81, -1.6], "Al": [1.8, 2.15]}, "in_the_lower_crystal": {"Rh": -2.14, "Al": 2.15}}}, "structure": {"repeat_in_the_plane_A": [[4.2123, 0.0, 0.0], [-2.1061, 10.9439, 0.0]], "lower_crystal": {"fills_the_heights_below_A": 3.407, "vectors_A": [[4.2123, 0.0, 0.0], [2.1061, 10.9439, 0.0], [2.1061, 2.0266, 0.5732]], "atoms_A": [["Rh", 2.106, 0.596, 4.123], ["Al", 2.106, 2.217, 6.13]]}, "atoms_between_A": [["Rh", 2.106, 9.512, 3.556], ["Al", 0.0, 5.043, 3.841], ["Rh", 2.106, 0.596, 4.12], ["Al", 2.106, 7.073, 4.415], ["Rh", 0.0, 2.612, 4.708], ["Al", 0.0, 9.105, 4.987], ["Rh", 2.106, 4.635, 5.264], ["Al", 0.0, 0.188, 5.578], ["Rh", 0.0, 6.652, 5.839], ["Al", 2.106, 2.197, 6.153], ["Rh", 2.106, 8.696, 6.39], ["Al", 0.0, 4.207, 6.733], ["Rh", 0.0, 10.724, 6.979], ["Al", 2.106, 6.235, 7.29], ["Rh", 0.0, 1.797, 7.586], ["Al", 0.0, 8.28, 7.828], ["Rh", 2.106, 3.795, 8.144], ["Al", 2.106, 10.308, 8.463], ["Rh", 0.0, 5.791, 8.712], ["Al", 2.106, 1.409, 9.077], ["Rh", 2.106, 7.878, 9.185], ["Al", 0.0, 3.36, 9.754], ["Rh", 0.0, 9.879, 9.849], ["Al", 2.106, 5.292, 10.162], ["Rh", 0.0, 0.933, 10.419], ["Al", 0.0, 7.486, 10.569], ["Rh", 2.106, 2.96, 11.175], ["Al", 2.106, 9.499, 11.557], ["Rh", 0.0, 4.958, 11.742], ["Rh", 2.106, 7.033, 11.82], ["Al", 2.106, 0.505, 11.843], ["Al", 0.0, 7.098, 13.133], ["Rh", 0.0, 0.551, 13.22], ["Al", 2.106, 4.908, 13.246], ["Al", 0.0, 3.015, 13.552], ["Rh", 0.0, 9.503, 13.676], ["Rh", 2.106, 7.46, 14.475], ["Al", 2.106, 1.046, 14.527], ["Rh", 0.0, 5.345, 14.824], ["Al", 2.106, 9.885, 15.095], ["Rh", 2.106, 3.415, 15.361], ["Al", 0.0, 7.905, 15.758], ["Rh", 0.0, 1.422, 15.975], ["Al", 2.106, 5.811, 16.275], ["Rh", 0.0, 10.336, 16.582], ["Al", 0.0, 3.811, 16.808], ["Rh", 2.106, 8.312, 17.211], ["Al", 2.106, 1.831, 17.387], ["Rh", 0.0, 6.255, 17.72], ["Al", 2.106, 10.755, 17.97], ["Rh", 2.106, 4.247, 18.309], ["Al", 0.0, 8.719, 18.583], ["Rh", 0.0, 2.231, 18.855], ["Al", 2.106, 6.681, 19.149], ["Rh", 2.106, 0.213, 19.441], ["Al", 0.0, 4.658, 19.718], ["Rh", 2.106, 9.13, 20.025], ["Al", 2.106, 2.637, 20.293], ["Rh", 0.0, 7.095, 20.586], ["Al", 0.0, 0.618, 20.863], ["Rh", 2.106, 5.074, 21.166], ["Al", 0.0, 9.535, 21.444]], "upper_crystal": {"fills_the_heights_above_A": 21.59, "vectors_A": [[-4.2123, 0.0, 0.0], [-2.1061, -10.9439, 0.0], [-2.1061, -2.0266, 0.5732]], "atoms_A": [["Rh", 0.0, 10.348, 16.574], ["Al", 0.0, 8.727, 18.58]]}}, "notes_on_the_results": {"doubts": ["In the transmission's longer slab r²SCAN leaves a force of 0.13 eV/Å on a relaxed atom."]}, "run_times": ["r²SCAN relaxation between two leads, in our DFT code (110 atoms): 14 s on one H200.", "r²SCAN transmission in our DFT code (166 atoms): 515 s on one H200.", "PBEsol transmission in our DFT code (166 atoms): 322 s on one H200.", "LAK transmission in our DFT code (166 atoms): 656 s on one H200."]}